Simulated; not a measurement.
{"formula": "NbMo2O6", "space_group": "P4_2nm", "property": "electric field gradients and quadrupole couplings", "method": {"name": "r²SCAN+U (U = 2.7 eV on Mo)", "program": "dft", "known_error": "In our tests on 74 crystals, none a known magnet or with a U, 83 quadrupole couplings lay typically 10% from the measured ones, but small ones can be far off, and in four salts with nearly degenerate d orbitals Fe's Mössbauer splittings were mostly 1.6 to 3 times too large."}, "notes": ["The gradients are for atoms at rest. Vzz is the tensor's principal value of largest size. A coupling is the size of eQVzz/h, for the isotope's tabulated quadrupole moment Q (Stone, IAEA, INDC(NDS)-0833, 2021). A site's number counts its element's sites in the structure's order.", "The gradients are those of the magnetic state, whose order, uneven filling of the orbitals or slight distortion can give a site a gradient or an asymmetry that the structure's symmetry forbids. Where it makes a site's atoms differ, the largest is given. An NQR line leaves out the hyperfine field of that order, which would split it.", "The remaining notes are on the crystal's structure and ground state.", "The gap in r²SCAN+U may be too narrow, but a U on Mo or W can also open a gap in a crystal that is really a metal.", "r²SCAN+U can choose the wrong magnetic order, or give one to a crystal that really has none.", "With a U, an order of the d orbitals can distort a crystal far more than it really does."], "caution": "The crystal's structure or ground state is in some doubt; see the notes after the results.", "structure": {"cell": {"a": 4.763, "c": 9.39}, "sites": [["Nb", "2a", 0, 0, 0], ["Mo", "2a", 0, 0, 0.3327], ["Mo", "2a", 0, 0, 0.6638], ["O", "4c", 0.1903, 0.1903, 0.1585], ["O", "4c", 0.2019, 0.2019, 0.8383], ["O", "4c", 0.2058, 0.2058, 0.4926]], "relaxed_in": "r²SCAN+U (U = 2.7 eV on Mo)", "starting_structure": "a calculated one from the Alexandria database"}, "values": {"sites": {"Nb": {"Vzz_1e21_V_per_m2": 5.76, "asymmetry": 0.71, "Vzz_axis": "at right angles to c", "isotope": "93Nb", "quadrupole_coupling_size_MHz": 44.6, "highest_NQR_line_MHz": 7.12}, "Mo1": {"Vzz_1e21_V_per_m2": -12.8, "asymmetry": 0.78, "isotope": "95Mo", "quadrupole_coupling_size_MHz": 6.8, "highest_NQR_line_MHz": 1.86}, "Mo2": {"Vzz_1e21_V_per_m2": -2.87, "asymmetry": 0.5, "isotope": "95Mo", "quadrupole_coupling_size_MHz": 1.53, "highest_NQR_line_MHz": 0.438}, "O1": {"Vzz_1e21_V_per_m2": 3.57, "asymmetry": 0.73, "isotope": "17O", "quadrupole_coupling_size_MHz": 2.21, "highest_NQR_line_MHz": 0.612}, "O2": {"Vzz_1e21_V_per_m2": 3.52, "asymmetry": 0.39, "isotope": "17O", "quadrupole_coupling_size_MHz": 2.18, "highest_NQR_line_MHz": 0.635}, "O3": {"Vzz_1e21_V_per_m2": -3.6, "asymmetry": 0.06, "isotope": "17O", "quadrupole_coupling_size_MHz": 2.23, "highest_NQR_line_MHz": 0.668}}}, "ground_state": {"method": "r²SCAN+U", "program": "dft", "energy_above_hull_meV_per_atom": 10, "magnetic_order": "antiferromagnetic"}, "notes_on_the_results": {"notes": ["By Löwdin's projections, Nb's d orbitals hold 2.99 electrons, and dxy + dx²−y² − (dxz + dyz)/2 − dz² is +0.06, with z along the axis of Vzz. These counts move charge from anions to cations, so they compare only between sites with like neighbours, and to about 0.03 electron. A positive imbalance makes Vzz more positive, but uneven p orbitals, which aren't counted, often outweigh it.", "The remaining notes are on the crystal's structure and ground state.", "The crystal's relaxation began in space group P4_2/mnm with 18 atoms in the primitive cell, and didn't keep that symmetry.", "The electrons with a U may settle in several states, and this is the lowest that a search found in this cell.", "A U works against bonds between atoms of Mo or W, and favours moments in their place: in our tests with r²SCAN, it removed the pairs of MoO₂'s measured structure, and took the real La₂Mo₂O₇ from 9 to 67 meV per atom above the hull. Here such atoms have moments and lie near enough to bond, so those moments, the structure and any gap may be false, and the crystal may seem more stable than it is."]}, "run_times": {"this_property": ["r²SCAN+U single point with electric field gradients (18 atoms, 192 k-points, spin-polarised): 25 s on 16 vCPUs (AMD EPYC).", "r²SCAN+U single point (18 atoms, 192 k-points, spin-polarised): 31 s on 16 vCPUs (AMD EPYC).", "Together these used 15 vCPU-minutes."]}}